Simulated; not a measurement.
{"formula": "SrCr10O15", "space_group": "Cmce", "property": "effective masses", "method": {"name": "r²SCAN+U without spin–orbit coupling or phonons, as the bare bands' conductivity masses, averaged over each edge's carriers at 300 K", "program": "The DFT code and BoltzTraP2 26.3.1"}, "notes": ["A carrier's mass is the harmonic mean over directions.", "The distance to the next band is the least at one k-point, among the states within 0.1 eV of the edge.", "The masses are averaged over magnetic domains.", "The moments are held in their order, which a real crystal may have lost at 300 K. Another order, even of nearly the same energy, can halve or double a heavy mass.", "These masses can depend strongly on the U, and with the same U two codes differed by a quarter in one of our tests. Real carriers in such a crystal may hop as small polarons, which are left out.", "The remaining notes are on the crystal's structure and ground state.", "In our tests on oxides, the gap in r²SCAN with a U missed measured ones by 0.5 eV on average, and was about as often too wide as too narrow.", "r²SCAN+U can choose the wrong magnetic order, or give one to a crystal that really has none."], "caution": "Some of these results are doubtful; see the notes after them.", "values": {"electron_mass_mₑ": 9.0, "electron_masses_by_direction_mₑ": {"along b": 6.9, "along a": 10, "along c": 11}, "electron_density_of_states_mass_mₑ": 5.7, "effective_density_of_conduction_states_at_300_K_per_cm3": 3.4e+20, "distance_to_the_next_conduction_band_of_its_spin_eV": 0.0, "hole_mass_mₑ": 16, "hole_masses_by_direction_mₑ": {"along a": 10, "along b": 21, "along c": 24}, "hole_density_of_states_mass_mₑ": 8.6, "effective_density_of_valence_states_at_300_K_per_cm3": 6.4e+20, "distance_to_the_next_valence_band_of_its_spin_eV": 0.0}, "structure": {"cell": {"a": 11.47, "b": 10.147, "c": 9.369}, "sites": [["Sr", "4a", 0, 0, 0], ["Cr", "8f", 0, 0.1844, 0.3655], ["Cr", "16g", 0.1262, 0.0824, 0.6444], ["Cr", "16g", 0.2452, 0.1644, 0.1161], ["O", "4b", 0.5, 0, 0], ["O", "8d", 0.2533, 0, 0], ["O", "8e", 0.25, 0.3166, 0.25], ["O", "8f", 0, 0.1409, 0.7666], ["O", "16g", 0.1284, 0.2365, 0.5055], ["O", "16g", 0.1299, 0.0922, 0.2562]], "relaxed_in": "r²SCAN+U (U = 1 eV on Cr)", "starting_structure": "a measured one from the Crystallography Open Database"}, "ground_state": {"method": "r²SCAN+U", "program": "dft", "energy_above_hull_meV_per_atom": 65, "magnetic_order": "antiferromagnetic"}, "notes_on_the_results": {"notes": ["The gap of these bands, 0.30 eV, is well under HSE06's, 0.89, but HSE06 can overstate the gaps of such compounds, so either may be the nearer.", "The real crystal may be a metal, without these band edges.", "The magnetic cell is twice as large as the crystal's primitive cell. That folds the bands, so the next band can be the same one, brought from another wavevector.", "The remaining notes are on the crystal's structure and ground state.", "The lowest calculated mixture of competing phases rests on the fitted energy of Cr, with which that metal's compounds are usually off by 0.1 eV for each of its atoms, and seldom by over 0.3. Alloys and other metal-rich compounds of Cr are left out in r²SCAN+U, and one of them might lower the mixture.", "In its magnetic order, a distortion strains the crystal by up to 0.4% and shifts atoms by up to 0.06 Å, which is averaged out in the structure that is given."], "on_the_method": {"known_error": "We have no test on magnets or on bands as narrow as its electrons' and holes', whose masses depend strongly on the functional and the U, and whose real carriers often hop as small polarons."}}, "run_times": {"this_property": ["r²SCAN+U single point with band energies, 7 runs (104 atoms, 96 k-points, spin-polarised): from 5.3 min (bands at 20 k-points) to 18 min (bands at 160 k-points) on 16 vCPUs (AMD EPYC), summing to 85 min.", "BoltzTraP2, band interpolation and Boltzmann transport (104 atoms, 32 bands, 154 irreducible k-points): 5 s on 4 vCPUs (Intel Xeon).", "Together these used 23 vCPU-hours."]}}